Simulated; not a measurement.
{"formula": "Sn3GeS4", "space_group": "Pm", "property": "band gap under pressure", "method": {"name": "r²SCAN+rVV10, from cells of slightly less and more volume with the shape and atoms relaxed, at 0 K", "program": "dft", "known_error": "In our tests of r²SCAN on nine mostly stiff crystals without moments, the gap's dE/d ln V was on average 1.0 eV from the measured one and its dE/dP 7 meV per GPa, though a soft crystal's error per GPa can be many times that."}, "notes": ["Its molecules, chains or layers are only weakly bound to one another, so the modulus, and any slope per GPa, is rough.", "The slopes leave out spin–orbit coupling, which can change them."], "caution": "Some of these results are doubtful; see the notes after them.", "structure": {"cell": {"a": 4.446, "b": 3.87, "c": 11.003, "beta": 90.12}, "sites": [["Sn", "1a", 0, 0, 0], ["Sn", "1a", 0.2444, 0, 0.4868], ["Sn", "1b", 0.4963, 0.5, 0.7304], ["Ge", "1b", 0.7311, 0.5, 0.2333], ["S", "1a", 0.3857, 0, 0.2534], ["S", "1a", 0.8876, 0, 0.7606], ["S", "1b", 0.3904, 0.5, 0.9632], ["S", "1b", 0.8531, 0.5, 0.4478]], "relaxed_in": "r²SCAN+rVV10", "starting_structure": "a calculated one from the Open Quantum Materials Database"}, "values": {"gap_slope_with_pressure_meV_per_GPa": null, "gap_slope_with_log_volume_eV": null, "least_direct_gap_slope_with_log_volume_eV": 4.87, "hydrostatic_bulk_modulus_GPa": 30.0}, "ground_state": {"method": "r²SCAN+rVV10", "program": "dft", "energy_above_hull_meV_per_atom": 15, "band_gap_eV": 0.92, "band_gap_with_spin_orbit_eV": 0.88, "magnetic_order": "none"}, "notes_on_the_results": {"notes": ["With 2% less and more volume (steps of 0.02 in ln V), and the shape and atoms relaxed, the pressure changes by +0.65 and −0.55 GPa, which is a bulk modulus of 30.0 GPa. Each 1% of volume changes a by 0.59%, b by 0.04% and c by 0.37%, and the angles too.", "The r²SCAN+rVV10 gap changes by −74 meV when squeezed and by +84 meV when stretched. Those make no single slope. The squeezed side alone gives a dE/d ln V of 3.70 eV and the stretched side 4.18, and neither counts as a result.", "The least direct gap changes by −100 meV when squeezed and by +94 meV when stretched, so its dE/d ln V is 4.87 eV and its dE/dP is −162.1 meV per GPa.", "The remaining notes are on the crystal's structure and ground state.", "At its size, the gap in r²SCAN+rVV10 is typically 20 to 40% too narrow, by our tests, and can be under half the real one."]}, "run_times": {"this_property": ["r²SCAN+rVV10 relaxation in a fixed cell, 9 runs (8 atoms, 196 k-points): from 7 s (1 step) to 24 s (5 steps) on 16 vCPUs (AMD EPYC), summing to 2.3 min.", "r²SCAN+rVV10 single point with band energies, 3 runs (8 atoms, bands at 61 k-points): from 13 s (50 k-points) to 17 s (60 k-points) on 4 vCPUs (AMD EPYC), summing to 46 s.", "Together these used 40 vCPU-minutes."]}}